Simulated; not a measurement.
{"formula": "Cs2AgF8", "space_group": "C2/m", "property": "magnetic ground state among collinear orders", "method": {"name": "r²SCAN", "program": "dft", "known_error": "On insulators without a U in our tests, it told rightly whether a magnet has a net moment or is an antiferromagnet in 124 of 135, missed measured ordered moments by 0.4 μB on average, and gave an order to 9 of 22 that really have none. Its competing phases and elements may have used any of our builds. Put on one zero, their energies agreed within 0.13 meV per atom in nine of ten, but about one magnetic run in fifty ended in another state."}, "notes": ["The moments are spins alone, and a site's is that within a sphere whose radius is about 0.4 of its atom's shortest bond.", "A label such as F2 counts that element's sites, in the structure's order.", "Where the moments lie on non-metals, the gap in r²SCAN can be far narrower than a hybrid functional's."], "caution": "Some of these results are doubtful; see the notes after them.", "structure": {"cell": {"a": 10.777, "b": 7.439, "c": 5.625, "beta": 105.82}, "sites": [["Cs", "4i", 0.3195, 0, 0.7804], ["Ag", "2a", 0, 0, 0], ["F", "4i", 0.1699, 0, 0.2187], ["F", "4i", 0.4264, 0, 0.356], ["F", "8j", 0.0525, 0.1852, 0.8137]], "relaxed_in": "r²SCAN", "starting_structure": "a calculated one from the Alexandria database"}, "values": {"magnetic_order": "ferromagnetic", "kind_of_order_is_decided_in_this_method": false, "net_moment_μB_per_formula_unit": 1.0, "magnetisation_T": 0.054, "site_moments_μB": {"F2": 0.51}, "list_of_orders": [{"order": "spins opposed in none of the F2–F2 pairs at 4.69 Å and half at 5.85 Å", "energy_meV_per_magnetic_atom": -0.2}, {"order": "spins opposed in all of the F2–F2 pairs at 4.69 Å and all at 5.85 Å", "energy_meV_per_magnetic_atom": -0.1}, {"order": "spins opposed in all of the F2–F2 pairs at 4.69 Å and none at 5.85 Å", "energy_meV_per_magnetic_atom": -0.1}, {"order": "parallel spins", "energy_meV_per_magnetic_atom": 0}]}, "ground_state": {"method": "r²SCAN", "program": "dft", "energy_above_hull_meV_per_atom": 47}, "notes_on_the_results": {"notes": ["A second start reached a lower form with another magnetic state, so the kind of order isn't decided.", "By their coarse meshes of k-points, the list's energies can be several meV off.", "The lowest orders that were compared lie within 1 meV per magnetic atom of each other, so in this method the crystal would order only below about 10 K, if at all, unless other pairs of spins couple more strongly.", "Started from a learned potential's guess instead, DFT relaxes the crystal into another form, with space group I4/mmm and 18.69 Å³ per atom, which is 35 meV per atom lower. That form is antiferromagnetic, with moments of up to 0.37 μB within atomic spheres.", "Another structure of this formula, one from Alexandria in space group C2/m too but with its atoms arranged differently, lies 35 meV per atom below the crystal.", "The magnetic order is undecided, since the lowest states are too close to rank with confidence. One of them has opposed spins and no net moment, and the values are for another.", "No state is clearly lower than this one, of those found from 13 collinear starts. The list's distances and energies, per magnetic atom, are from rougher runs with fewer k-points, on the structure relaxed from parallel spins. With the full k-points, and relaxed only where that promised a gain, the best other state lies 0.2 meV per magnetic atom lower. That is so slight that parallel spins are shown by convention. The gap depends on the order: in r²SCAN and on the same k-points, another state, with opposed spins and no net moment, has a gap that is 0.13 eV wider. The list leaves out further states, from +0.1 up. The atoms that count as magnetic here are 1/4 of the F."]}}